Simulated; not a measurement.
{"formula": "NaCo2F6", "space_group": "C2/m", "property": "effective masses", "method": {"name": "r²SCAN+U without spin–orbit coupling or phonons, as the bare bands' conductivity masses, averaged over each edge's carriers at 300 K", "program": "The DFT code and BoltzTraP2 26.3.1"}, "notes": ["A carrier's mass is the harmonic mean over directions.", "The distance to the next band is the least at one k-point, among the states within 0.1 eV of the edge.", "A density-of-states mass is that of one band with both spins which would hold as many carriers.", "The moments are held in their order, which a real crystal may have lost at 300 K. Another order, even of nearly the same energy, can halve or double a heavy mass.", "Values are capped at 50 mₑ. A heavier mass is only rough, and the interpolation's noise can make it far too light.", "These masses can depend strongly on the U, and with the same U two codes differed by a quarter in one of our tests. Real carriers in such a crystal may hop as small polarons, which are left out.", "Coordinates of k are in the reciprocal axes of the conventional cell.", "The remaining notes are on the crystal's structure and ground state.", "In our tests on five chlorides and bromides, the gap in r²SCAN with a U was up to 1.5 eV too narrow. We have tested no fluoride, whose gap may be several eV too narrow.", "r²SCAN+U can choose the wrong magnetic order, or give one to a crystal that really has none.", "With a U, an order of the d orbitals can distort a crystal far more than it really does."], "caution": "Some of these results are doubtful; see the notes after them.", "structure": {"cell": {"a": 5.238, "b": 9.087, "c": 4.782, "beta": 90.18}, "sites": [["Na", "2a", 0, 0, 0], ["Co", "4h", 0, 0.3314, 0.5], ["F", "4i", 0.3651, 0, 0.2879], ["F", "8j", 0.1794, 0.1823, 0.723]], "relaxed_in": "r²SCAN+U (U = 2.3 eV on Co)", "starting_structure": "a calculated one from the Alexandria database"}, "values": {"electron_mass_mₑ": 16, "electron_masses_by_direction_mₑ": {"along a": 9.0, "along c": 17, "along b": 49}, "electron_density_of_states_mass_mₑ": 9.9, "effective_density_of_conduction_states_at_300_K_per_cm3": 7.8e+20, "conduction_bottom_at": "near k = (0.54, 0.04, −0.42)", "distance_to_the_next_conduction_band_of_its_spin_eV": 2.06, "distance_to_the_conduction_bottom_of_the_other_spin_eV": 4.74, "hole_mass_mₑ": 37, "hole_masses_by_direction_mₑ": {"along a": 20, "along b": 48, "along c": "over 50"}, "hole_density_of_states_mass_mₑ": 19, "effective_density_of_valence_states_at_300_K_per_cm3": 2.1e+21, "valence_top_at": "zone-boundary point k = (0, 1, 0.5)", "distance_to_the_next_valence_band_of_its_spin_eV": 0.97, "distance_to_the_valence_top_of_the_other_spin_eV": 1.3}, "ground_state": {"method": "r²SCAN+U", "program": "dft", "energy_above_hull_meV_per_atom": 45, "magnetic_order": "ferromagnetic", "kind_of_order_is_decided_in_this_method": false}, "notes_on_the_results": {"notes": ["Holes, whose edge lies at the zone-boundary point k = (0, 1, 0.5): 19.6 mₑ along a, 48.2 along b and 110 along c, with a harmonic mean of 37.2. Their density-of-states mass, that of one band with both spins which would hold as many carriers as all their valleys do, is 18.9 mₑ. At the edge's own wavevector, the next band of its spin lies 1.24 eV lower. Among the states within 0.1 eV of the edge, that vertical distance falls to about 0.97 eV. The other spin's edge lies about 1.30 eV lower.", "HSE06 puts the conduction bottom near k = (0.65, 0, −0.39), so the electrons' masses may differ from these.", "HSE06 puts the valence top at zone-boundary point k = (0, 1, 0), so the holes' masses may differ from these.", "The gap of these bands, 0.19 eV, is well under HSE06's, 0.43, but HSE06 can overstate the gaps of such compounds, so either may be the nearer.", "The real crystal may be a metal, without these band edges.", "The remaining notes are on the crystal's structure and ground state.", "The crystal's structure is within 0.1 Å of space group P-31m.", "The crystal's relaxation began in space group P-31m with 9 atoms in the primitive cell, and didn't keep that symmetry.", "Another structure of this formula, one built by analogy with a form of CaCo₂F₆, in space group P312, lies 16 meV per atom below the crystal.", "The magnetic order is undecided, since the lowest states are too close to rank with confidence."], "on_the_method": {"known_error": "We have no test on magnets or on bands as narrow as its electrons' and holes', whose masses depend strongly on the functional and the U, and whose real carriers often hop as small polarons."}}, "run_times": {"this_property": ["r²SCAN+U single point with band energies, 5 runs (9 atoms, 320 k-points, spin-polarised): from 10 s (bands at 56 k-points) to 25 s (bands at 320 k-points) on 16 vCPUs (Intel Xeon), summing to 95 s.", "BoltzTraP2, band interpolation and Boltzmann transport (9 atoms, 2 bands, 166 irreducible k-points): 5 s on 4 vCPUs (AMD EPYC).", "Together these used 26 vCPU-minutes."]}}